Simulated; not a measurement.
{"formula": "CaPdPt2", "space_group": "R-3m", "property": "plasma frequency and Fermi velocity", "method": {"name": "r²SCAN", "program": "The DFT code and BoltzTraP2 26.3.1", "known_error": "In our tests on 28 metals, its plasma frequencies missed the measured ones by 13% in the median and were mostly too high, most of all in the magnets Fe and FeSn, at 1.7 and 2.6 times the measured."}, "notes": ["BoltzTraP2 interpolated the bands from 663 irreducible k-points. The sums over the Fermi surface are at 300 K, without spin–orbit coupling. The plasma frequency is Drude's, unscreened. All electrons are taken to have one mean free path λ, which isn't calculated. Correlations that make electrons heavier are left out."], "values": {"plasma_frequency_eV": 3.66, "rms_fermi_velocity_1e5_m_per_s": 4.07, "resistivity_times_mean_free_path_1e-16_ohm_m2": 16.9, "lowest_plasma_frequency_eV": 1.9, "highest_plasma_frequency_eV": 4.28, "resistivity_times_mean_free_path_along_best_axis_1e-16_ohm_m2": 12.6, "resistivity_times_mean_free_path_along_worst_axis_1e-16_ohm_m2": 51.4}, "structure": {"cell": {"a": 5.358, "c": 26.495}, "sites": [["Ca", "3a", 0, 0, 0], ["Ca", "6c", 0, 0, 0.1405], ["Pd", "3b", 0, 0, 0.5], ["Pd", "6c", 0, 0, 0.3325], ["Pt", "18h", 0.1653, 0.8347, 0.2486]], "relaxed_in": "r²SCAN", "starting_structure": "a calculated one from the Open Quantum Materials Database"}, "ground_state": {"method": "r²SCAN", "program": "dft", "energy_above_hull_meV_per_atom": 5, "magnetic_order": "none"}, "notes_on_the_results": {"notes": ["The plasma frequency is 4.28 eV in the ab plane and 1.90 along c, with a root mean square of 3.66. On their own k-mesh, these sums have 0.57 states per eV and atom at the Fermi level.", "The resistivity times λ is 12.6 × 10⁻¹⁶ Ω m² in the ab plane and 51.4 along c, with a harmonic mean of 16.9."]}, "run_times": {"this_property": ["r²SCAN single point with band energies (12 atoms, 242 k-points, bands at 48 k-points): 31 s on 4 vCPUs (AMD EPYC).", "r²SCAN single point with band energies, 6 runs (12 atoms, 242 k-points): from 11 s (bands at 98 k-points) to 42 s (bands at 663 k-points) on 16 vCPUs, summing to 2.9 min.", "BoltzTraP2, band interpolation and Boltzmann transport, 4 runs (12 atoms): from 4 s (7 bands, 48 irreducible k-points) to 6 s (8 bands, 663 irreducible k-points) on 4 vCPUs (Intel Xeon), summing to 19 s.", "Together these used 49 vCPU-minutes."]}}